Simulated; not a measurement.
{"formula": "ZrRuPtZn", "space_group": "F-43m", "property": "relaxed structure and formation energy", "method": {"name": "r²SCAN", "program": "dft", "known_error": "On alloys and other crystals with few anions or none in our tests, it missed measured formation enthalpies by 0.05 eV per atom and volumes by 1.5% on average. Its competing phases and elements may have used any of our builds. Put on one zero, their energies agreed within 0.13 meV per atom in nine of ten, but about one magnetic run in fifty ended in another state."}, "notes": ["A learned potential took the relaxation's first steps, and DFT finished it. No distortion of lower symmetry was looked for, except any that an order of spins or orbitals brings, so the crystal may be unstable against one.", "The values with spin–orbit coupling rest on a further run, with no atom moved. All the others leave it out.", "The hull is built from a list of measured and predicted phases of these elements, in the same method. Most of those were relaxed by a learned potential and then loosely by DFT, which in a few left the potential's cell as it was.", "In our tests the cohesive energies of 22 transition metals missed by 0.4 eV per atom on average, and a compound carries its elements' errors in proportion.", "The states at the Fermi level are averaged over about 0.1 eV.", "Our list of phases has no other structure of this formula, so none was compared."], "values": {"formation_energy_eV_per_atom": -0.703, "energy_above_hull_meV_per_atom": 0, "cohesive_energy_eV_per_atom": 5.49, "band_gap_eV": 0.0, "states_at_fermi_level_per_eV_per_atom": 0.1, "unenhanced_sommerfeld_coefficient_mJ_per_K2_per_mol_of_atoms": 0.24, "density_g_per_cm3": 11.94, "volume_Å3_per_atom": 15.75, "magnetic_order": "none", "formation_energy_with_spin_orbit_eV_per_atom": -0.694, "band_gap_with_spin_orbit_eV": 0.0, "states_at_fermi_level_with_spin_orbit_per_eV_per_atom": 0.09, "dimensions_of_bonding": 3, "is_polar": false, "nearest_neighbours_Å": {"Ru–Zn": 2.73, "Zr–Pt": 2.73, "Zr–Ru": 2.73}, "neighbours": {"Zr": "4 Ru at 2.73 Å, 4 Pt at 2.73 Å and 6 Zn at 3.16 Å", "Ru": "4 Zr at 2.73 Å, 4 Zn at 2.73 Å and 6 Pt at 3.16 Å", "Pt": "4 Zr at 2.73 Å, 4 Zn at 2.73 Å and 6 Ru at 3.16 Å", "Zn": "4 Ru at 2.73 Å, 4 Pt at 2.73 Å and 6 Zr at 3.16 Å"}, "lowest_mixture_of_other_formulas": [{"formula": "ZrPt2Zn", "space_group": "Pmmn", "share_of_atoms": 0.5, "formation_energy_eV_per_atom": -0.978, "structure_is_from": "OQMD"}, {"formula": "Zr5Ru6Zn", "space_group": "Immm", "share_of_atoms": 0.3, "formation_energy_eV_per_atom": -0.63, "structure_is_by_analogy": true}, {"formula": "RuZn3", "space_group": "I4/mmm", "share_of_atoms": 0.133, "formation_energy_eV_per_atom": -0.175, "structure_is_from": "the Materials Project"}, {"formula": "Ru", "share_of_atoms": 0.067}], "energy_above_that_mixture_meV_per_atom": -2}, "structure": {"cell": {"a": 6.316}, "sites": [["Zr", "4a", 0, 0, 0], ["Ru", "4c", 0.25, 0.25, 0.25], ["Pt", "4d", 0.75, 0.75, 0.75], ["Zn", "4b", 0.5, 0.5, 0.5]], "relaxed_in": "r²SCAN", "before_relaxation": {"source": "a calculated one from the Alexandria database", "space_group": "F-43m", "cell": {"a": 6.371}, "sites": [["Zr", "4a", 0, 0, 0], ["Ru", "4c", 0.25, 0.25, 0.25], ["Pt", "4d", 0.75, 0.75, 0.75], ["Zn", "4b", 0.5, 0.5, 0.5]]}}, "notes_on_the_results": {"notes": ["The formation energy is relative to ω-Zr (lower in r²SCAN than its usual form), hcp Ru, fcc Pt and hcp Zn.", "No lower state came from starting with parallel spins.", "Its electrons could fill whole bands, but these overlap the next by at least 0.78 eV."]}, "run_times": {"relaxation_and_ground_state": ["The learned potential PET-MAD, first guess at the structure, which DFT may not use (4 atoms): 12 s on 4 vCPUs (AMD EPYC).", "r²SCAN single point, 4 runs (4 atoms): from 4 s (8×8×8 k-mesh, light settings) to 7 s (8×8×8 k-mesh, spin-polarised, light settings) on 4 vCPUs (AMD EPYC), summing to 24 s.", "r²SCAN relaxation, 2 runs (4 atoms): 9 s (9×9×9 k-mesh, 4 steps) and 16 s (15×15×15 k-mesh, 3 steps) on 4 vCPUs (AMD EPYC).", "r²SCAN single point with band energies (4 atoms, 9×9×9 k-mesh, bands at 132 k-points): 11 s on 4 vCPUs (AMD EPYC).", "r²SCAN single point with density of states (4 atoms, 13×13×13 k-mesh): 11 s on 4 vCPUs (AMD EPYC).", "r²SCAN+SOC single point with density of states (4 atoms, 13×13×13 k-mesh): 10 s on 16 vCPUs (AMD EPYC).", "Together these used 8.2 vCPU-minutes."]}}